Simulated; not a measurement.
{"formula": "Hf3VZn8", "space_group": "R3m", "property": "electric field gradients and quadrupole couplings", "method": {"name": "r²SCAN", "program": "dft", "known_error": "In our tests on 74 crystals, none a known magnet or with a U, 83 quadrupole couplings lay typically 10% from the measured ones, but small ones can be far off, and in four salts with nearly degenerate d orbitals Fe's Mössbauer splittings were mostly 1.6 to 3 times too large."}, "notes": ["The gradients are for atoms at rest. Vzz is the tensor's principal value of largest size. A coupling is the size of eQVzz/h, for the isotope's tabulated quadrupole moment Q (Stone, IAEA, INDC(NDS)-0833, 2021). A site's number counts its element's sites in the structure's order.", "Spin–orbit coupling is left out, which can move the gradients at and beside Hf. In our tests it moved some heavy elements' by next to nothing, and Bi's in Bi₂Se₃ by over half.", "The gradients are those of the magnetic state, whose order, uneven filling of the orbitals or slight distortion can give a site a gradient or an asymmetry that the structure's symmetry forbids. Where it makes a site's atoms differ, the largest is given. An NQR line leaves out the hyperfine field of that order, which would split it.", "The remaining notes are on the crystal's structure and ground state.", "r²SCAN can give a metal moments that are too large, or that the real one lacks, and can choose the wrong order."], "caution": "Some of these results are doubtful; see the notes after them.", "values": {"sites": {"Hf1": {"Vzz_1e21_V_per_m2": -12.8, "asymmetry": 0.0, "isotope": "177Hf", "quadrupole_coupling_size_MHz": 1043, "highest_NQR_line_MHz": 224}, "Hf2": {"Vzz_1e21_V_per_m2": -5.25, "asymmetry": 0.0, "isotope": "177Hf", "quadrupole_coupling_size_MHz": 428, "highest_NQR_line_MHz": 91.7}, "Hf3": {"Vzz_1e21_V_per_m2": 9.55, "asymmetry": 0.0, "isotope": "177Hf", "quadrupole_coupling_size_MHz": 779, "highest_NQR_line_MHz": 167}, "V": {"Vzz_1e21_V_per_m2": -0.34, "asymmetry": 0.0, "Vzz_axis": "along c (towards a neighbouring Hf)", "isotope": "51V", "quadrupole_coupling_size_MHz": 0.43, "highest_NQR_line_MHz": 0.092}, "Zn1": {"Vzz_1e21_V_per_m2": 2.94, "asymmetry": 0.0, "isotope": "67Zn", "quadrupole_coupling_size_MHz": 8.66, "highest_NQR_line_MHz": 2.6}, "Zn2": {"Vzz_1e21_V_per_m2": 4.02, "asymmetry": 0.0, "isotope": "67Zn", "quadrupole_coupling_size_MHz": 11.9, "highest_NQR_line_MHz": 3.56}, "Zn3": {"Vzz_1e21_V_per_m2": 2.76, "asymmetry": 0.97, "isotope": "67Zn", "quadrupole_coupling_size_MHz": 8.14, "highest_NQR_line_MHz": 2.16}, "Zn4": {"Vzz_1e21_V_per_m2": 2.98, "asymmetry": 0.54, "isotope": "67Zn", "quadrupole_coupling_size_MHz": 8.79, "highest_NQR_line_MHz": 2.51}}}, "structure": {"cell": {"a": 5.084, "c": 25.059}, "sites": [["Hf", "3a", 0, 0, 0], ["Hf", "3a", 0, 0, 0.127], ["Hf", "3a", 0, 0, 0.5054], ["V", "3a", 0, 0, 0.6282], ["Zn", "3a", 0, 0, 0.3149], ["Zn", "3a", 0, 0, 0.815], ["Zn", "9b", 0.1669, 0.8331, 0.3978], ["Zn", "9b", 0.1669, 0.8331, 0.8985]], "relaxed_in": "r²SCAN", "starting_structure": "a calculated one, made by putting other elements into a structure from the Materials Project or the Crystallography Open Database and relaxing it with the learned potential PET-OMat"}, "ground_state": {"method": "r²SCAN", "program": "dft", "energy_above_hull_meV_per_atom": 3, "magnetic_order": "ferromagnetic"}, "notes_on_the_results": {"notes": ["By Löwdin's projections, V's d orbitals hold 4.03 electrons, and dxy + dx²−y² − (dxz + dyz)/2 − dz² is −0.02, with z along the axis of Vzz. These counts move charge from anions to cations, so they compare only between sites with like neighbours, and to about 0.03 electron. A positive imbalance makes Vzz more positive, but uneven p orbitals, which aren't counted, often outweigh it.", "At Hf1, Hf2, Hf3, Zn1, Zn2, Zn3 and Zn4, a coarser mesh of k-points may change the gradient by up to a quarter, or by 0.04 × 10²¹ V/m² where it is small.", "Where the asymmetry is near 1, Vzz's sign and axis say little."]}, "run_times": {"this_property": ["r²SCAN single point with electric field gradients, 2 runs (12 atoms, spin-polarised): 49 s (500 k-points) and 67 s (1,323 k-points) on 16 vCPUs (AMD EPYC).", "r²SCAN single point (12 atoms, 500 k-points, spin-polarised): 55 s on 16 vCPUs (AMD EPYC).", "Together these used 46 vCPU-minutes."]}}